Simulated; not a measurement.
{"formula": "KPb2SbCl8", "space_group": "P2/m", "property": "refractive index and optical absorption", "method": {"name": "r²SCAN with spin–orbit coupling, by independent particles, with the shift that would give HSE06's gap without the coupling, and without excitons, local fields or phonons", "program": "dft", "known_error": "In our tests it missed 15 measured gaps of compounds of Tl, Pb or Bi by 0.4 eV on average, mostly too low, and eight refractive indices were 4% too high."}, "notes": ["Each transition is smeared by 0.1 eV, which limits how well an onset is placed.", "If this is a halide perovskite, its gap with the coupling is far too narrow: in our tests by 0.5 eV with germanium, and in static cubic cells by 1.1 to 2.1 with tin and 1.5 with lead.", "The remaining notes are on the crystal's structure and ground state.", "Without spin–orbit coupling, the gap in r²SCAN+rVV10 of a halide of Tl or Pb is typically about 10% too narrow.", "With spin–orbit coupling a gap in r²SCAN+rVV10 is usually too narrow, so it needn't be nearer the real one than the gap without."], "structure": {"cell": {"a": 6.482, "b": 8.695, "c": 6.632, "beta": 90.48}, "sites": [["K", "1a", 0, 0, 0], ["Pb", "2l", 0.5, 0.2493, 0.5], ["Sb", "1b", 0, 0.5, 0], ["Cl", "2m", 0.2599, 0, 0.6251], ["Cl", "2n", 0.2268, 0.5, 0.6649], ["Cl", "4o", 0.2464, 0.2809, 0.1418]], "relaxed_in": "r²SCAN+rVV10", "starting_structure": "a calculated one from the Alexandria database"}, "values": {"refractive_index_at_long_wavelengths": 2.04, "electronic_permittivity": 4.18, "refractive_index_at_589_nm": 2.17, "refractive_index_at_589_nm_by_polarisation": {"at 36° from c": 2.14, "along b": 2.14, "at 37° from a": 2.22}, "birefringence_at_long_wavelengths": 0.058, "birefringence_at_589_nm": 0.072, "abbe_number": 9.6, "onset_of_direct_absorption_at_1_per_μm_eV": 3.02, "onset_above_band_gap_eV": 0.42, "onset_of_direct_absorption_at_10_per_μm_eV": 3.18, "direct_absorption_at_589_nm_per_μm": 0, "efficiency_of_an_ideal_solar_cell_0.5_μm_thick_by_direct_absorption_percent": 3.6}, "ground_state": {"method": "r²SCAN+rVV10", "program": "dft", "energy_above_hull_meV_per_atom": 76, "magnetic_order": "none"}, "notes_on_the_results": {"notes": ["Every transition is moved up by 0.44 eV, which without the coupling would make the least direct gap 3.51 eV, as in HSE06. The coupling narrows r²SCAN's least direct gap by 0.50 eV, to 2.58 eV, which the shift makes 3.02 eV. It narrows r²SCAN's band gap by 0.51 eV, and the same change turns the 3.10 eV in HSE06 into 2.59 eV.", "Some polarisation reaches 1 per μm at 3.02 eV, and at 3.10 eV all of them do, a spread of 0.09 eV. The first polarisation lies at 3° from a and the last along b, 90° apart.", "Up to 10 eV, the mean ε₂, smoothed by 0.1 eV, has peaks of 3.5 at 4.2 eV, 5.1 at 5.6 eV and 4.4 at 6.9 eV.", "Sunlight (AM1.5G) offers 5.1 mA/cm² above the band gap of 2.59 eV, of which a film 500 nm thick on a mirror, with no reflection at its front, absorbs 1.7 by direct transitions. With only the radiative loss of a perfect absorber with that gap, a film's efficiency would be 3.6%. With so indirect a gap a real film also absorbs with a phonon's help, as silicon does, and could be far more efficient.", "Without the coupling, by the same functional and shift, absorption would reach 1 per μm at 3.51 eV, which is 0.41 eV above its band gap of 3.10 eV; the spread between polarisations would be 0.09 eV; the index at 589 nm would be 2.11; the Abbe number would be 12.9; a film's efficiency would be 1.0%."]}, "run_times": {"this_property": ["r²SCAN single point, 2 runs (12 atoms): 17 s (36 k-points) and 24 s (96 k-points) on 4 vCPUs (Intel Xeon).", "r²SCAN single point with band energies, 2 runs (12 atoms, 36 k-points): 4 s (bands at 45 k-points) and 6 s (bands at 89 k-points) on 16 vCPUs (AMD EPYC).", "r²SCAN single point with band energies (12 atoms, 36 k-points, bands at 15 k-points): 17 s on 4 vCPUs (Intel Xeon).", "HSE06 single point with band energies (12 atoms, 36 k-points, bands at 5 k-points): 11 s on 16 vCPUs (AMD EPYC).", "r²SCAN+SOC single point with band energies (12 atoms, 36 k-points, with a search for the band edges over many further k-points): 14 s on 16 vCPUs (Intel Xeon).", "r²SCAN+SOC single point with independent-particle optics (12 atoms, 36 k-points, 972-point k-mesh for the optics, 240 bands): 3.8 min on 16 vCPUs (AMD EPYC).", "r²SCAN single point with independent-particle optics (12 atoms, 36 k-points, 972-point k-mesh for the optics, 120 bands): 34 s on 16 vCPUs (AMD EPYC).", "r²SCAN single point with independent-particle optics (12 atoms, 54 k-points, 120 bands, k·p interpolation between the k-points): 90 s on 4 vCPUs (Intel Xeon).", "Together these used 89 vCPU-minutes."]}}